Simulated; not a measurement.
{"material": "amorphous SiO₂/largely crystalline HfO₂ with an oxide layer of 50% Ga and 50% Ti", "family": "dipole layers between amorphous silica and largely crystalline hafnia", "design": {"dopant": "Ga", "codopant": "Ti", "share": 50}, "added_cations_1e14_per_cm2": {"Ga": 3.63, "Ti": 3.63}, "method": "Learned potentials made this structure. NEP89 quenched the two films, and PET-MAD relaxed them, and then, with every mass set to 25 u, melted the middle of the stack at 5000 K, held it at 3200 K for 4.5 ps, cooled it to 1400 K in 9 ps and then to 100 K, and relaxed it. r²SCAN at 500 eV (PAW, Γ point, dipole correction) then relaxed it for up to 12 steps, towards 0.12 eV/Å. Atoms tagged 0 stayed where the potentials put them, and those tagged 2 moved as one body. The undoped stacks' and crystalline oxides' values were calculated beforehand in the DFT code, with the same PAW files. A threshold shift is the vacuum step of a blank, which is the same stack with a layer of HfO₂, less this stack's.", "check_against_measurements": "This method missed its check: for six elements, differences between mean shifts were 0.32 V off, where 0.25 was allowed and predicting no change gives 0.44. That supports a large change's direction, and not its size. The other quantities are unchecked. No measured shift was compared for Ga. Measured with Ti alone, in other stacks: about +0.25 V for 1 nm of its oxide (Maeng et al., Applied Physics Letters 96, 082905, 2010).", "limits": "There is no silicon channel, gate metal or fixed charge, and the layer was put at the interface by hand. The potentials have no explicit long-range electrostatics. PET-MAD's energies favour large dipoles more than r²SCAN's do, so it probably exaggerates differences between layers. The slab's free faces can set its gap. The melt's height is fixed by an assumed volume for each oxide, which the added thickness mostly repeats.", "note": "This is one small glass. Its step scatters from glass to glass by 0.6 to 1.2 V, depending on the layer, so only the mean of many is a prediction. A state's shares are as the DFT code divides it among the atoms, and another division would give other shares.", "zero_of_the_shifts": "The blank only adds HfO₂ to HfO₂, which should shift nothing, yet its vacuum step lies 0.26 ± 0.05 V from that of the stack with no layer, for an unknown cause. So the zero of these shifts is unsure by about that much, and those from the blank were mostly more negative than the measured ones.", "threshold_shift_of_all_cells_V": {"mean": 0.102, "standard_error": 0.063, "cells": 127, "mean_from_the_stack_with_no_layer": 0.364}, "r2SCAN": {"vacuum_step_hafnia_less_silica_eV": -1.284, "slab_gap_eV": 3.117, "highest_filled_state_shares": {"O": 0.94, "Si": 0.0, "Hf": 0.04, "Ga": 0.0, "Ti": 0.02}, "lowest_empty_state_shares": {"O": 0.22, "Si": 0.0, "Hf": 0.04, "Ga": 0.0, "Ti": 0.73}, "threshold_shift_V": 0.4, "largest_force_left_eV_per_angstrom": 0.497, "dopants": {"Ga": {"effective_coordination_number": 4.55, "oxygen_bond_angstrom": 1.906, "share_of_its_oxygens_on_Si": 0.12, "share_of_its_oxygens_on_Hf": 0.82}, "Ti": {"effective_coordination_number": 4.59, "oxygen_bond_angstrom": 1.883, "share_of_its_oxygens_on_Si": 0.13, "share_of_its_oxygens_on_Hf": 0.67}}, "Si_O_Si_bridges": 46, "oxygens_on_one_Si": 4, "O_O_bonds": 0}, "structure_from_the_learned_potentials": {"cell_angstrom": [10.5, 10.5, 29.0], "elements": "O Si O O O O Si O O O Si O O Si O O Si Si Si O O Si O O O Si Si O Si O O O Si O O Si Si O O Si O Si O Si O O O O Si Si O O Si O O Si O O Si O O O O O O O Si O O O Si O O O Hf O O O O O Hf O O Hf O O Hf O O O Hf O O O Hf O O O Hf O Hf O O O O O O O O O O O Hf O O Hf Hf Hf O O Hf O O Hf Hf Hf Hf Hf Hf Hf O O O Hf Hf Hf O O O O O O Hf O O O O O Ga O O Ga O O O Ti Ti O Ti O Ga O O O Ga Ti", "tags": "0100100010110011011101001011001101001001100010000001001000010111011011111122122211121122122121122121112221121222221121222221212221111111211112121111111111111111111111", "positions_angstrom": [[7.891, 5.193, 6.566], [9.357, 1.789, 10.612], [6.822, 0.282, 8.296], [1.609, 0.13, 8.246], [1.759, 2.077, 10.478], [0.536, 1.276, 6.125], [8.693, 3.921, 7.23], [8.406, 7.182, 8.267], [3.486, 8.78, 12.125], [0.491, 7.145, 8.16], [8.84, 4.662, 10.339], [7.828, 1.73, 10.106], [2.058, 3.404, 5.616], [9.74, 7.282, 9.206], [9.647, 6.101, 10.358], [7.086, 8.931, 10.158], [4.563, 2.6, 8.505], [2.202, 7.821, 11.76], [4.147, 4.208, 13.372], [7.304, 4.848, 10.796], [5.439, 8.671, 7.999], [9.936, 9.373, 11.415], [3.94, 5.146, 5.477], [1.858, 6.798, 5.887], [2.609, 4.755, 9.953], [4.308, 0.776, 6.176], [5.988, 5.69, 11.244], [0.862, 8.871, 12.088], [6.03, 9.64, 9.15], [7.02, 7.79, 6.093], [6.032, 9.55, 12.475], [4.208, 0.866, 12.267], [7.302, 1.797, 8.562], [9.922, 8.732, 9.925], [4.41, 7.724, 5.732], [0.564, 7.515, 6.563], [7.125, 8.534, 11.744], [9.622, 7.086, 5.935], [4.414, 2.258, 5.427], [2.826, 3.322, 10.735], [9.781, 0.512, 11.561], [1.221, 1.483, 9.049], [6.127, 2.892, 8.602], [3.434, 6.524, 6.213], [5.241, 4.884, 12.405], [3.928, 3.719, 7.55], [5.436, 10.142, 5.819], [4.317, 1.161, 7.768], [8.194, 6.815, 6.687], [3.628, 3.622, 5.961], [8.135, 2.38, 7.278], [1.941, 6.538, 12.651], [0.884, 2.815, 6.545], [3.536, 6.479, 7.823], [10.129, 1.425, 9.239], [1.424, 10.497, 6.624], [8.848, 4.271, 8.791], [2.868, 0.084, 5.888], [5.616, 8.594, 6.382], [9.541, 3.361, 11.111], [0.703, 9.109, 6.306], [6.585, 7.043, 11.882], [3.006, 3.518, 12.345], [4.802, 10.043, 10.125], [10.112, 3.799, 6.457], [4.127, 2.676, 10.034], [3.379, 6.142, 9.457], [1.507, 2.741, 8.061], [4.918, 6.036, 10.052], [8.655, 8.777, 12.223], [4.571, 9.923, 11.724], [2.534, 7.346, 10.214], [6.818, 8.582, 19.392], [4.908, 1.169, 17.685], [10.027, 0.699, 22.043], [8.28, 10.083, 21.756], [10.066, 6.383, 19.968], [6.528, 9.761, 23.568], [8.278, 7.359, 21.564], [8.275, 2.11, 21.557], [1.143, 2.531, 16.075], [6.432, 0.956, 19.935], [0.016, 0.947, 15.424], [4.777, 8.613, 23.145], [6.476, 6.059, 19.862], [8.031, 1.06, 17.816], [1.276, 8.615, 23.149], [1.276, 4.836, 21.759], [4.608, 6.101, 17.943], [4.776, 10.084, 21.754], [8.276, 3.36, 23.143], [7.196, 8.206, 14.466], [8.278, 4.834, 21.757], [9.938, 3.481, 19.461], [8.278, 7.016, 19.147], [3.028, 2.068, 23.512], [3.032, 7.319, 23.521], [0.909, 4.493, 15.275], [6.527, 5.948, 22.048], [3.078, 0.891, 19.865], [0.816, 9.596, 14.742], [1.491, 8.775, 18.874], [4.775, 4.836, 21.758], [6.524, 7.32, 23.516], [6.526, 2.068, 23.511], [8.395, 5.101, 18.198], [1.259, 6.291, 17.775], [4.773, 7.36, 21.561], [1.291, 7.502, 15.173], [4.775, 2.11, 21.557], [10.023, 2.067, 23.516], [1.276, 10.085, 21.756], [3.026, 0.699, 22.042], [1.274, 7.362, 21.567], [9.594, 8.944, 15.451], [8.39, 2.271, 19.465], [8.278, 8.612, 23.147], [10.023, 4.955, 16.973], [3.026, 9.761, 23.569], [1.273, 2.112, 21.559], [4.775, 3.36, 23.143], [10.028, 9.759, 23.572], [10.024, 7.317, 23.525], [2.908, 4.978, 18.316], [10.026, 5.95, 22.051], [1.092, 2.403, 19.478], [1.275, 3.363, 23.145], [6.529, 0.697, 22.041], [3.026, 5.951, 22.05], [6.375, 10.214, 18.286], [6.412, 3.541, 16.257], [2.981, 6.381, 19.884], [4.454, 9.159, 18.483], [6.378, 4.916, 17.754], [5.008, 7.434, 19.42], [4.727, 2.361, 19.419], [6.526, 4.509, 23.57], [9.106, 6.124, 15.662], [1.82, 9.528, 16.464], [10.021, 1.02, 19.952], [4.343, 3.622, 17.621], [10.026, 4.508, 23.573], [2.676, 10.19, 18.214], [3.025, 4.509, 23.573], [6.88, 9.494, 16.529], [3.053, 2.246, 15.644], [4.82, 2.92, 14.137], [1.336, 3.785, 17.738], [1.812, 5.908, 14.395], [9.476, 7.833, 17.738], [7.023, 6.884, 17.303], [8.81, 1.354, 16.124], [2.091, 0.398, 13.884], [2.986, 3.554, 19.751], [4.909, 0.4, 15.0], [3.654, 1.24, 13.965], [6.595, 9.942, 14.784], [7.698, 0.835, 14.776], [8.209, 7.695, 15.935], [1.466, 1.313, 17.805], [0.718, 7.967, 16.978], [9.547, 3.051, 16.542], [6.503, 3.394, 19.195], [3.507, 5.176, 14.468], [1.202, 7.172, 19.669], [4.949, 2.504, 16.151]]}, "structure_after_r2SCAN": {"cell_angstrom": [10.5, 10.5, 29.0], "elements": "O Si O O O O Si O O O Si O O Si O O Si Si Si O O Si O O O Si Si O Si O O O Si O O Si Si O O Si O Si O Si O O O O Si Si O O Si O O Si O O Si O O O O O O O Si O O O Si O O O Hf O O O O O Hf O O Hf O O Hf O O O Hf O O O Hf O O O Hf O Hf O O O O O O O O O O O Hf O O Hf Hf Hf O O Hf O O Hf Hf Hf Hf Hf Hf Hf O O O Hf Hf Hf O O O O O O Hf O O O O O Ga O O Ga O O O Ti Ti O Ti O Ga O O O Ga Ti", "tags": "0100100010110011011101001011001101001001100010000001001000010111011011111122122211121122122121122121112221121222221121222221212221111111211112121111111111111111111111", "positions_angstrom": [[7.891, 5.193, 6.566], [9.343, 1.815, 10.617], [6.822, 0.282, 8.296], [1.609, 0.13, 8.246], [1.754, 2.105, 10.466], [0.536, 1.276, 6.125], [8.693, 3.921, 7.23], [8.406, 7.182, 8.267], [3.457, 8.888, 12.067], [0.491, 7.145, 8.16], [8.816, 4.685, 10.334], [7.82, 1.739, 10.105], [2.058, 3.404, 5.616], [9.74, 7.282, 9.206], [9.649, 6.111, 10.359], [7.069, 8.926, 10.158], [4.563, 2.6, 8.505], [2.209, 7.905, 11.67], [4.072, 4.283, 13.304], [7.274, 4.917, 10.753], [5.439, 8.671, 7.999], [9.901, 9.393, 11.371], [3.94, 5.146, 5.477], [1.858, 6.798, 5.887], [2.578, 4.809, 9.909], [4.308, 0.776, 6.176], [5.964, 5.749, 11.238], [0.845, 8.912, 12.006], [6.03, 9.64, 9.15], [7.02, 7.79, 6.093], [5.999, 9.66, 12.406], [4.142, 0.979, 12.215], [7.302, 1.797, 8.562], [9.877, 8.75, 9.889], [4.41, 7.724, 5.732], [0.564, 7.515, 6.563], [7.09, 8.582, 11.752], [9.622, 7.086, 5.935], [4.414, 2.258, 5.427], [2.792, 3.376, 10.686], [9.755, 0.528, 11.563], [1.221, 1.483, 9.049], [6.127, 2.892, 8.602], [3.434, 6.524, 6.213], [5.229, 4.928, 12.399], [3.928, 3.719, 7.55], [5.436, 10.142, 5.819], [4.317, 1.161, 7.768], [8.194, 6.815, 6.687], [3.628, 3.622, 5.961], [8.135, 2.38, 7.278], [2.023, 6.568, 12.492], [0.884, 2.815, 6.545], [3.536, 6.479, 7.823], [10.128, 1.435, 9.253], [1.424, 10.497, 6.624], [8.848, 4.271, 8.791], [2.868, 0.084, 5.888], [5.616, 8.594, 6.382], [9.502, 3.386, 11.122], [0.703, 9.109, 6.306], [6.546, 7.096, 11.905], [2.942, 3.614, 12.288], [4.799, 10.118, 10.086], [10.112, 3.799, 6.457], [4.111, 2.733, 10.024], [3.368, 6.188, 9.44], [1.507, 2.741, 8.061], [4.897, 6.083, 10.052], [8.631, 8.81, 12.209], [4.529, 10.041, 11.678], [2.548, 7.445, 10.126], [6.442, 9.009, 19.192], [4.799, 1.701, 17.411], [9.664, 1.156, 21.834], [7.916, 10.54, 21.547], [9.725, 6.778, 19.765], [6.164, 10.218, 23.359], [7.915, 7.816, 21.355], [7.912, 2.566, 21.348], [0.913, 2.8, 15.768], [6.096, 1.348, 19.714], [-0.253, 1.191, 15.148], [4.413, 9.07, 22.936], [6.062, 6.528, 19.669], [7.735, 1.464, 17.596], [0.913, 9.072, 22.94], [0.913, 5.293, 21.55], [4.238, 6.586, 17.764], [4.413, 10.541, 21.544], [7.913, 3.817, 22.934], [6.998, 8.36, 14.36], [7.914, 5.291, 21.547], [9.666, 3.877, 18.994], [7.93, 7.465, 19.023], [2.665, 2.525, 23.303], [2.668, 7.776, 23.312], [0.752, 4.634, 14.96], [6.164, 6.405, 21.838], [2.744, 1.374, 19.596], [0.651, 9.818, 14.587], [1.345, 9.315, 19.077], [4.411, 5.293, 21.548], [6.16, 7.777, 23.307], [6.163, 2.525, 23.301], [8.0, 5.469, 18.155], [0.889, 6.677, 17.653], [4.41, 7.817, 21.352], [1.152, 7.676, 14.845], [4.411, 2.566, 21.347], [9.66, 2.524, 23.306], [0.913, 10.542, 21.547], [2.663, 1.156, 21.832], [0.91, 7.819, 21.357], [9.427, 9.092, 15.256], [8.05, 2.683, 19.236], [7.915, 9.069, 22.938], [9.698, 5.044, 17.157], [2.662, 10.218, 23.36], [0.91, 2.569, 21.35], [4.412, 3.817, 22.933], [9.665, 10.216, 23.363], [9.661, 7.774, 23.316], [2.568, 5.436, 18.156], [9.663, 6.407, 21.841], [0.846, 2.736, 19.22], [0.912, 3.82, 22.936], [6.165, 1.154, 21.832], [2.662, 6.408, 21.84], [6.092, 10.626, 18.044], [6.133, 4.094, 16.112], [2.615, 6.818, 19.701], [4.17, 9.646, 18.193], [5.998, 5.368, 17.677], [4.607, 7.934, 19.233], [4.388, 2.77, 19.236], [6.163, 4.966, 23.361], [9.131, 6.525, 15.91], [1.415, 9.635, 16.377], [9.669, 1.498, 19.753], [4.033, 4.101, 17.5], [9.663, 4.965, 23.363], [2.28, 10.49, 17.986], [2.661, 4.966, 23.363], [6.781, 9.748, 16.385], [2.863, 2.391, 15.525], [4.722, 2.97, 14.072], [1.132, 4.099, 17.471], [1.719, 6.02, 14.223], [9.083, 8.388, 17.702], [6.722, 7.236, 17.127], [8.566, 1.618, 15.886], [1.886, 0.651, 13.732], [2.64, 4.002, 19.576], [4.581, 0.13, 14.795], [3.526, 1.298, 13.924], [6.366, 10.112, 14.613], [7.377, 1.085, 14.599], [7.901, 8.021, 15.897], [1.08, 1.615, 17.571], [0.051, 7.916, 16.412], [9.283, 3.321, 16.275], [6.164, 3.804, 19.075], [3.432, 5.215, 14.442], [0.822, 7.647, 19.432], [4.674, 3.044, 16.071]]}, "run_times": ["melt and quench of 2 cells with the learned potential PET-MAD, 64 runs (166 atoms): 3,446 to 5,649 s each on 4 vCPUs (AMD EPYC).", "r²SCAN relaxation, 128 runs (166 atoms): 92 to 744 s each on 16 vCPUs (AMD EPYC, Intel Xeon).", "HSE06 single point, 4 runs (166 atoms): 446 to 1,304 s each on 16 vCPUs (AMD EPYC, Intel Xeon)."]}